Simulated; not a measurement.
{"formula": "ZnFeSi2O6", "space_group": "C2/c", "property": "dielectric response", "method": {"name": "r²SCAN+U (U = 2.5 eV on Fe) finite displacements for the vibrations and the Born charges, by forces and Berry phases, and HSE06 perturbation theory for the electronic permittivity, at 0 K, in its magnetic order", "program": "dft", "known_error": "In our tests of this method on magnetic insulators in which HSE06 gave a value, most of them with a U, the electronic permittivity was typically 5% from the measured one (12 crystals, whose mean errors reached 10%), and the static one typically 7% (15, many measured at room temperature, whose mean errors reached 21%)."}, "notes": ["Perturbation theory here doesn't take r²SCAN with spin, so the electronic permittivity is HSE06's, on the same structure.", "The indices and the reflectance, at normal incidence, hold well below the gap and above the vibrations, and the polarisability is by Clausius and Mossotti's relation. A single permittivity is a mean over directions, and the single index and the reflectance follow from the mean electronic permittivity. The principal indices are listed lowest first, and the birefringence is their spread.", "Tensors have x along a and y in the plane of a and b, and a Born tensor is that of the atom at its site's listed position, with a row for each direction of the field. An element's sites are numbered in the structure's order.", "The listed frequencies are harmonic, at Γ and transverse, with each degenerate set given once. Stability away from Γ wasn't calculated.", "The remaining notes are on the crystal's structure and ground state.", "In our tests on oxides, the gap in r²SCAN with a U missed measured ones by 0.5 eV on average, and was about as often too wide as too narrow.", "r²SCAN+U can choose the wrong magnetic order, or give one to a crystal that really has none."], "values": {"static_permittivity": 7.25, "electronic_permittivity": 2.96, "ionic_permittivity": 4.29, "refractive_index": 1.72, "principal_refractive_indices": [1.701, 1.706, 1.753], "birefringence": 0.052, "reflectance_below_the_gap": 0.07, "electronic_polarisability_Å3_per_formula_unit": 10.7, "static_permittivity_tensor": [[7.57, 0, -0.25], [0, 8.03, 0], [-0.25, 0, 6.15]], "electronic_permittivity_tensor": [[2.9, 0, 0.02], [0, 2.91, 0], [0.02, 0, 3.07]], "born_charges_e": [{"site": "Zn", "mean": 2.07, "tensor": [[1.93, 0, 0.05], [0, 2.0, 0], [0.03, 0, 2.28]]}, {"site": "Fe", "mean": 2.27, "tensor": [[1.98, 0, 0], [0, 2.22, 0], [-0.05, 0, 2.61]]}, {"site": "Si", "mean": 3.37, "tensor": [[3.44, 0.38, 0.09], [-0.03, 3.17, 0.22], [0.13, 0.25, 3.51]]}, {"site": "O1", "mean": -1.77, "tensor": [[-1.52, -0.61, -0.16], [-0.53, -2.04, -0.37], [-0.16, -0.28, -1.76]]}, {"site": "O2", "mean": -1.91, "tensor": [[-2.27, 0.02, -0.31], [0.09, -1.54, 0.03], [-0.32, -0.02, -1.91]]}, {"site": "O3", "mean": -1.86, "tensor": [[-1.6, 0.26, 0.35], [0.25, -1.7, -0.7], [0.35, -0.74, -2.28]]}], "infrared_active_frequencies_cm-1": [112, 137, 155, 162, 206, 226, 229, 275, 288, 311, 348, 349, 418, 433, 474, 478, 483, 534, 558, 624, 772, 839, 884, 986, 1001, 1008, 1060], "permittivity_that_each_adds": [0.04, 0.05, 0.64, 0.01, 0.63, 0.27, 0.5, 0.06, 0.21, 0.01, 0.04, 0.07, 0.04, 0.09, 0.16, 0.48, 0.0, 0.04, 0.12, 0.09, 0.01, 0.07, 0.28, 0.04, 0.06, 0.19, 0.08], "other_optical_frequencies_cm-1": [108, 113, 130, 133, 134, 155, 164, 223, 230, 253, 255, 297, 307, 345, 356, 401, 429, 454, 517, 528, 533, 554, 655, 779, 850, 929, 970, 986, 1013, 1066], "highest_polar_longitudinal_frequency_cm-1": 1132}, "structure": {"cell": {"a": 9.813, "b": 9.372, "c": 5.294, "beta": 111.43}, "sites": [["Zn", "4e", 0, 0.236, 0.25], ["Fe", "4e", 0, 0.8976, 0.25], ["Si", "8f", 0.196, 0.416, 0.7282], ["O", "8f", 0.1196, 0.2644, 0.6213], ["O", "8f", 0.1249, 0.0876, 0.1497], ["O", "8f", 0.1453, 0.4734, 0.9716]], "relaxed_in": "r²SCAN+U (U = 2.5 eV on Fe)", "starting_structure": "a calculated one from the Materials Project"}, "ground_state": {"method": "r²SCAN+U", "program": "dft", "energy_above_hull_meV_per_atom": 13, "magnetic_order": "antiferromagnetic"}, "notes_on_the_results": {"notes": ["Of the 4.29 that the ions add to the mean permittivity, 0.64 comes from the vibration at 155 cm⁻¹ (kinetic energy 53% O, 20% Zn, 14% Fe and 13% Si), 0.63 from that at 206 cm⁻¹ (43% Fe, 33% O, 12% Si and 12% Zn) and 0.50 from that at 229 cm⁻¹ (66% O and 25% Fe). The polar vibrations' mean frequency, weighted by what each adds and taken over inverse squares, is 252 cm⁻¹. That leaves out those under 155 cm⁻¹, which together add only 0.08.", "The lowest optical vibration's kinetic energy is 63% Zn, 15% O, 12% Si and 10% Fe, and the highest one's 86% O and 14% Si.", "The structure's symmetry forbids piezoelectricity.", "For comparison, the crystal was relaxed again and calculated wholly in PBEsol, with a U of 3.5 eV on Fe. Its volume there is 0.1% larger. Its gap on the k-mesh is then 2.40 eV. That gives a mean electronic permittivity of 3.31 and a static one of 7.94, with the lowest vibration at 105 cm⁻¹. That relaxation, and any run in PBEsol with phonons or Berry phases, count in this record's times, but not in its values."]}, "run_times": {"this_property": ["r²SCAN+U finite-difference Γ-point phonons with their ground state (40 atoms, 45 k-points, spin-polarised): 31 min on 16 vCPUs (AMD EPYC).", "r²SCAN+U single point with Berry-phase polarisation, 31 runs (40 atoms, 72 k-points, spin-polarised): 25 s to 2.2 min each on 16 vCPUs (AMD EPYC), summing to 54 min.", "HSE06 single point (40 atoms, 12 k-points, spin-polarised): 13 min on 16 vCPUs (AMD EPYC).", "HSE06 DFPT permittivity and Born charges with their ground state (40 atoms, 12 k-points, further k-points of its own for the field's response, spin-polarised): 7.3 min on 32 vCPUs (AMD EPYC).", "PBEsol+U single point, 3 runs (40 atoms, spin-polarised): from 12 s (24 k-points) to 26 s (84 k-points) on 16 vCPUs (AMD EPYC), summing to 54 s.", "PBEsol+U search for the lowest filling of the orbitals (40 atoms, 6 k-points, spin-polarised, light settings): 3.1 min on 4 vCPUs (AMD EPYC).", "PBEsol+U relaxation (40 atoms, 24 k-points, spin-polarised, 6 steps): 22 s on 16 vCPUs (AMD EPYC).", "PBEsol+U single point with band energies, 2 runs (40 atoms, 84 k-points, spin-polarised): 32 s (bands at 20 k-points) and 49 s (bands at 67 k-points) on 16 vCPUs (AMD EPYC).", "PBEsol+U DFPT Γ-point phonons, permittivity and Born charges with their ground state (40 atoms, 45 k-points, 96-point k-mesh for the field's response in a reduced basis, spin-polarised): 2.6 h on 16 vCPUs (AMD EPYC).", "Together these used 73 vCPU-hours."]}}